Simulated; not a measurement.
{"formula": "Ca5Ge2N6", "space_group": "C2/m", "property": "refractive index and optical absorption", "method": {"name": "r²SCAN by independent particles, moved to HSE06's gap, without excitons, local fields, phonons or spin–orbit coupling", "program": "dft", "known_error": "In our tests on 54 crystals with direct gaps over 1.2 eV, it missed the refractive index measured below the gap by 3% on average, while Abbe numbers were about a quarter too high, and absorption near the edge was often only half the measured."}, "notes": ["The onsets share the error of HSE06's gap. In our tests on 150 semiconductors to which it gave 1 to 4 eV, HSE06 missed the measured gap by 0.3 eV on average, and was up to about 1 eV too narrow in ionic ones.", "The remaining notes are on the crystal's structure and ground state.", "The gap in r²SCAN is typically 20 to 30% too narrow, by our tests."], "caution": "The crystal's structure or ground state is in some doubt; see the notes after the results.", "structure": {"cell": {"a": 6.337, "b": 10.25, "c": 12.065, "beta": 97.84}, "sites": [["Ca", "4g", 0, 0.1917, 0], ["Ca", "4h", 0, 0.2504, 0.5], ["Ca", "4i", 0.0896, 0, 0.7086], ["Ca", "8j", 0.0562, 0.3251, 0.7608], ["Ge", "4i", 0.3108, 0, 0.4323], ["Ge", "4i", 0.3424, 0, 0.9243], ["N", "4i", 0.3488, 0, 0.0826], ["N", "4i", 0.3923, 0, 0.5936], ["N", "8j", 0.1854, 0.1507, 0.3714], ["N", "8j", 0.2362, 0.1537, 0.86]], "relaxed_in": "r²SCAN", "starting_structure": "a guess, made by putting other elements into another crystal's structure, and relaxing or resizing it with learned potentials"}, "values": {"refractive_index_at_long_wavelengths": 2.21, "electronic_permittivity": 4.88, "refractive_index_at_589_nm": 2.3, "refractive_index_at_589_nm_by_polarisation": {"at 34° from c": 2.24, "at 41° from a": 2.32, "along b": 2.33}, "birefringence_at_long_wavelengths": 0.067, "birefringence_at_589_nm": 0.086, "abbe_number": 18, "onset_of_direct_absorption_at_1_per_μm_eV": 3.7, "onset_above_band_gap_eV": 0.29, "onset_of_direct_absorption_at_10_per_μm_eV": 4.14, "direct_absorption_at_589_nm_per_μm": 0, "efficiency_of_an_ideal_solar_cell_0.5_μm_thick_by_direct_absorption_percent": 0.5}, "ground_state": {"method": "r²SCAN", "program": "dft", "energy_above_hull_meV_per_atom": 0, "magnetic_order": "none"}, "notes_on_the_results": {"notes": ["Every transition is moved up by 0.70 eV, which makes the least direct gap 3.56 eV, as in HSE06. The band gap in HSE06 is 3.42 eV, and without phonons nothing is absorbed between the two.", "The transition across r²SCAN's least direct gap, at Γ, is forbidden or nearly so: its Kane energy 2|p|²/m is under 0.01 eV. The first transition at that point whose mean Kane energy is 1 eV or more lies 0.12 eV higher.", "Some polarisation reaches 1 per μm at 3.67 eV, and at 3.83 eV all of them do, a spread of 0.15 eV. The first polarisation lies at 32° from a and the last at 18° from c, 84° apart.", "Up to 11 eV, the mean ε₂, smoothed by 0.1 eV, has peaks of 6.2 at 6.2 eV and 6.1 at 7.7 eV.", "The remaining notes are on the crystal's structure and ground state.", "Learned potentials relaxed some other structures of this formula and put them higher, and DFT didn't calculate them, so one may still be lower."]}, "run_times": {"this_property": ["HSE06 single point with band energies (26 atoms, 30 k-points, bands at 8 k-points): 41 s on 16 vCPUs (AMD EPYC).", "r²SCAN single point with independent-particle optics (26 atoms, 50 k-points, 240 bands, k·p interpolation between the k-points): 2.6 min on 4 vCPUs (AMD EPYC).", "r²SCAN single point with independent-particle optics (26 atoms, 50 k-points, 1 k-point for the optics, 92 empty bands): 17 s on 16 vCPUs (AMD EPYC).", "Together these used 26 vCPU-minutes."]}}